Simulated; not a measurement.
{"formula": "InBr3", "space_group": "C2/m", "property": "relaxed structure and ground state", "method": {"name": "optB88-vdW", "program": "VASP 6.6.1", "in_general": "The crystal is relaxed with density functional theory in VASP, a plane-wave PAW code, using optB88-vdW, a nonlocal van der Waals functional, with spin. DFT starts from a learned potential's guess (PET-MAD or PET-OMat) where that lies near the starting structure, and from the starting structure too where the guess goes far. A few collinear magnetic orders are tried wherever a moment survives, and the relaxation keeps the starting symmetry unless such an order lowers it. All this is at 0 K, for perfectly ordered crystals, without zero-point energy, spin–orbit coupling or a Hubbard U. VASP gives the energies, forces and stresses, and our own optimiser moves the atoms and the cell, with the stress corrected for the finite cutoff."}, "structure": {"cell": {"a": 6.792, "b": 11.758, "c": 6.705, "beta": 109.27}, "sites": [["In", "4g", 0, 0.1666, 0], ["Br", "4i", 0.2348, 0, 0.2506], ["Br", "8j", 0.2476, 0.1719, 0.7531]], "relaxed_in": "optB88-vdW", "starting_structure": "a measured one from the Crystallography Open Database", "before_relaxation": {"space_group": "C2/m", "cell": {"a": 6.646, "b": 11.641, "c": 6.633, "beta": 108.99}, "sites": [["In", "4g", 0, 0.1666, 0], ["Br", "4i", 0.2309, 0, 0.2462], ["Br", "8j", 0.2466, 0.1746, 0.7579]]}}, "values": {"volume_Å3_per_atom": 31.59, "density_g_per_cm3": 4.66, "formation_energy_eV_per_atom": -0.83, "band_gap_eV": 2.14, "least_direct_gap_eV": 2.24, "magnetic_order": "none"}, "measured": ["Measured at an unlisted temperature: a = 6.646 Å, b = 11.641 Å, c = 6.633 Å and β = 108.99° (Staffel and Meyer, Zeitschrift für anorganische und allgemeine Chemie 563, 27, 1988; COD 1539511). The relaxed volume is 4.2% larger. In the measured cell, the relaxed fractional coordinates put every atom within 0.05 Å of its measured place."], "notes_on_the_results": {"notes": ["Relaxed InBr₃: space group C2/m, 8 atoms in the primitive cell, 31.59 Å³ per atom, 4.66 g/cm³", "Neighbours: In has 6 Br (4 at 2.72 and 2 at 2.73 Å) [InBr₆ octahedron]. Br1 has 2 In at 2.73 Å (92° apart). Br2 has 2 In at 2.72 Å (92° apart). The shortest In–In distance is 3.92 Å.", "The strongest bonds, judged by their lengths, form layers, and the shortest contact between those is Br–Br at 3.87 Å.", "Formation energy: −0.830 eV per atom, from tetragonal In (space group I4/mmm) and solid Br₂ (space group Cmce).", "Magnetism: no moments survive from a start with parallel spins.", "Band gap (optB88-vdW): 2.14 eV, indirect, from the zone-boundary point k = (0, 1, 0) to Γ. The least direct gap is 2.24 eV, at Γ. Here k is in the reciprocal axes of the conventional cell."]}, "run_times": {"this_calculation": ["VASP, optB88-vdW single point (8 atoms, 3×3×3 k-mesh, spin-polarised, light settings): 93 s on 16 vCPUs (AMD EPYC).", "The learned potential PET-OMat, finite-difference Hessian to precondition DFT's relaxation, 2 runs (8 atoms): 7 to 12 s each on 4 vCPUs (AMD EPYC).", "VASP, optB88-vdW relaxation, 2 runs (8 atoms): 2.5 min (3×3×3 k-mesh, 5 steps) and 3.9 min (100 k-points, 3 steps) on 16 vCPUs (AMD EPYC).", "VASP, optB88-vdW single point with band energies (8 atoms, 36 k-points, bands at 79 k-points): 94 s on 16 vCPUs (AMD EPYC).", "Together these used 2.5 vCPU-hours."]}}